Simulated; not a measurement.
{"step": "MoO2Br2* + Si* → MoO2Br* + SiBr*", "face": "Mo(321)", "about": "Part of a network of reactions for the thermal atomic layer deposition of Mo on itself. The slab was cut from the crystal at rev-vdW-DF2's lattice (a = 3.149 Å), and is 8.2 Å thick, with its lowest 45% of atoms held. It has narrow (110) terraces, between close-packed steps. In rev-vdW-DF2's tests of this slab with Cl, CO and an adatom, a finer k-mesh than the energies' moved an energy of adsorption by up to 0.02 eV (0.9%), a wider cell (where the site was the same) by 0.010 eV (0.5%), and more held layers by 0.007 eV (0.4%), where the percentages are of those energies' mean size.", "method": "Plane-wave PAW DFT in our DFT code. rev-vdW-DF2 made the structures and vibrations, from starts that learned potentials proposed, and r²SCAN+rVV10, optB88-vdW and RPBE are single points on those structures. optB88-vdW is close kin to rev-vdW-DF2, so their agreement shows little, and RPBE has no dispersion, so it binds large fragments too weakly. A star marks what is adsorbed. Each fragment is alone in its cell on a clean face, where a film that grows is crowded and rough. Energies are electronic, with no zero-point energy unless they say so. The slab is Mo66, with its lowest 30 atoms held, in a cell of 1.11 nm² by 25 Å, with a dipole correction. Its k-mesh is 2×2 shifted for structures and 3×3 for energies, which are extrapolated from a Gaussian smearing of 0.2 eV. Each energy had a search for lower electronic states. rev-vdW-DF2's also tested for a magnet, and the other methods have spin only where it found one. Reactants and products are each at their lowest found, and apart, from runs that aren't among those timed here. For a metal complex that any cycle doses, a whole silane, H2, O2, O3 and N2O, that is only among the forms in which it lands from the gas.", "search": "The learned potential PET-MAD began 36 scans and 80 guesses with the bonds half made, and refined the lowest.", "known_errors": ["Against 9 binding energies of H, O and small molecules on Ru, Rh and Ir, derived from measurements, the mean absolute error was 0.33 eV (29% of the mean size) in rev-vdW-DF2, 0.49 (43%) in r²SCAN+rVV10, 0.33 (29%) in optB88-vdW and 0.29 (25%) in RPBE. In rev-vdW-DF2, all of them were too strong. RPBE's error is mostly that of NH₃ and two alkanes, which it binds too weakly or not at all. In rev-vdW-DF2, 7 differences between them of over 0.2 eV (0.61 on average) were 25% off, and 100% had the right sign. So rev-vdW-DF2 missed our pass mark (0.2 eV and 25%, with differences under 50% off and 85% right in sign). Trends between faces are barely tested. No measured case had a halogen, a precursor or a large ligand, or was on Mo or a compound.", "In all 26 whole reactions that were checked against tabulated enthalpies (of metal halides, carbonyls and RuO₄), all four methods put the way from the gaseous precursor to the film too far uphill, by a mean 1.6 to 1.9 eV a molecule (47% to 57% of the mean size). Their spread doesn't show this error, and how it's shared among the steps is unknown.", "A random 162 steps were searched again on PET-MAD alone, about three times as hard and from another seed. In rev-vdW-DF2 its top was over 0.1 eV lower (about 14% of a typical barrier) in 24, and that much higher in 11. Only 10 of the lower ones were converged saddles that lead to the products, and those were at most 0.5 eV lower.", "As a test of the program alone, VASP made r²SCAN+rVV10 single points on the same structures for 1099 steps of smaller fragments without spin. Its barriers differed from our DFT code's by a mean 0.004 eV (0.6% of their mean size), and by at most 0.03."], "outcome": "Its barrier is unknown, which doesn't show that the step is slow. The search with the potential found no path from these reactants to these products.", "reaction_energy_eV": {"rev-vdW-DF2": 1.58, "r²SCAN+rVV10": 1.78, "optB88-vdW": 1.51, "RPBE": 1.25, "range": "0.53 eV, 35% of their mean size (0.27 eV without RPBE)", "signs": "agree"}, "run_times": ["a search for a fragment's poses with the learned potential PET-MAD (71 atoms): 907 s on 16 vCPUs (Intel Xeon).", "a search for a step's saddles with the learned potential PET-MAD (72 atoms): 854 s on 16 vCPUs (Intel Xeon)."]}